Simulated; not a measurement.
{"material": "amorphous Nb₀.₆Zr₀.₄O₁.₆₇N₀.₄₂ on 4H-SiC", "family": "amorphous insulators on GaN and silicon carbide", "design": {"channel": "4H-SiC", "host": "Nb", "guest": "Zr", "share": 0.4, "nitrogen": 0.2}, "what": "one cell of amorphous Nb₀.₆Zr₀.₄O₁.₆₇N₀.₄₂", "formula": "Nb20Zr13N14O55", "method": "Quenched from the melt with the learned potential PET-MAD, which also gave the vibrations, and relaxed with its cell in r²SCAN (our DFT code). The gap with vibrations is from one snapshot, so its difference from the gap at rest is noisy. A gap is at Γ. It passes over one filled level for every 20 anions, and up to as many empty ones that are spread over fewer than ten atoms. The optical permittivity is from r²SCAN in VASP.", "check_against_measurements": {"summary": "Barriers for holes were compared with 18 photoemission values from three groups, mostly of simple oxides on GaN. A change of insulator within one group's values was 0.63 eV off, against 1.03 eV for predicting no change, but among the metal oxides alone it was hardly better than predicting no change. Barriers for electrons failed the same check (1.6 eV off, no better than no change), and oxynitrides, the interface's own dipole and the other properties are unchecked.", "properties": {"barrier for holes": {"bar": "missed, with an error in a change of 0.63 eV, where 0.5 was allowed and predicting no change gives 1.03", "least_change_taken_as_resolved": "0.65 eV"}}, "failed": {"barrier for electrons": "an error in a change of 1.63 eV, against a bar of 0.50 and 1.60 for predicting no change"}}, "known_limit": "Against 12 measured cases on GaN and SiC, ten of this method's conduction edges were within about 0.8 eV, as often high as low. MgO's was about 3 eV too low, and that of an oxide of Al and Ti 1.5 eV too high. So a change in the barrier for electrons between insulators was no better than predicting none.", "caveats": ["By our own rule, a cell is partly crystallised if its cations' strongest Bragg peak is over half a perfect crystal's. Glassy ones have 0.15 to 0.4 of it, and some lie between.", "The hybrid's gaps of these glasses can miss those of real films by about 2 eV either way. Silica's is 9.9 eV against a measured 8.9 (Afanas'ev and Stesmans, 2000), and MgO's barriers on GaN are 2.3 eV for holes and 0.1 for electrons, against a measured 1.2 and 2.8 (Supardan and colleagues, 2019)."], "quench_ps": 13.8, "partly_crystallised": false, "gap_ev": {"r2scan": 2.808, "hse06": 3.619, "dielectric_dependent_pbe0": 4.019, "dielectric_dependent_pbe0_with_vibrations": 4.031}, "cations": {"Nb": {"anions_around": 5.45, "median_bond_angstrom": 1.965}, "Zr": {"anions_around": 5.923, "median_bond_angstrom": 2.138}}, "largest_force_left_ev_angstrom": 0.054, "structure_from_learned_potential": {"lattice_angstrom": [[11.598, 0.0, 0.0], [0.0, 11.598, 0.0], [0.0, 0.0, 11.598]], "sites_fractional": [["Nb", 0.5962, 0.1924, 0.3337], ["Nb", 0.6233, 0.8583, 0.0256], ["O", 0.7897, 0.8372, 0.9077], ["O", 0.711, 0.8094, 0.5141], ["Zr", 0.9674, 0.2487, 0.7419], ["O", 0.5212, 0.9613, 0.1003], ["O", 0.084, 0.0349, 0.949], ["Zr", 0.6931, 0.8506, 0.7445], ["O", 0.7587, 0.9549, 0.0837], ["O", 0.8996, 0.1332, 0.8795], ["Nb", 0.4869, 0.9199, 0.262], ["N", 0.5299, 0.525, 0.1966], ["O", 0.7817, 0.3356, 0.7786], ["Zr", 0.5048, 0.5338, 0.6944], ["Zr", 0.962, 0.4814, 0.4922], ["Nb", 0.9065, 0.2544, 0.0144], ["O", 0.8769, 0.85, 0.3216], ["O", 0.3251, 0.1908, 0.6477], ["O", 0.6568, 0.9813, 0.3117], ["N", 0.7297, 0.5352, 0.8801], ["Nb", 0.3104, 0.1964, 0.2865], ["O", 0.52, 0.5892, 0.5218], ["O", 0.5242, 0.3947, 0.7866], ["O", 0.5701, 0.7827, 0.2238], ["N", 0.9499, 0.4176, 0.6606], ["O", 0.6265, 0.6982, 0.6911], ["O", 0.6751, 0.4938, 0.6307], ["N", 0.3323, 0.3144, 0.1813], ["Nb", 0.9551, 0.512, 0.1863], ["O", 0.9053, 0.1186, 0.1034], ["Zr", 0.0768, 0.4931, 0.8065], ["Zr", 0.2484, 0.3367, 0.5862], ["N", 0.6637, 0.1482, 0.4778], ["Nb", 0.144, 0.9377, 0.2072], ["Zr", 0.8212, 0.0153, 0.2389], ["O", 0.2805, 0.6516, 0.1133], ["O", 0.1484, 0.3526, 0.7262], ["O", 0.874, 0.1819, 0.6082], ["N", 0.4541, 0.1053, 0.2949], ["Zr", 0.9157, 0.9761, 0.9774], ["Zr", 0.8375, 0.6639, 0.9427], ["O", 0.9588, 0.3585, 0.1329], ["O", 0.3312, 0.7401, 0.5719], ["O", 0.137, 0.4721, 0.5045], ["Nb", 0.001, 0.7688, 0.3712], ["O", 0.5457, 0.3189, 0.0309], ["N", 0.6619, 0.6037, 0.3692], ["O", 0.3496, 0.5399, 0.3528], ["O", 0.8622, 0.8614, 0.7019], ["O", 0.1241, 0.8974, 0.7395], ["Nb", 0.1825, 0.9239, 0.8931], ["O", 0.163, 0.567, 0.9309], ["Nb", 0.6572, 0.627, 0.2052], ["Zr", 0.0007, 0.772, 0.706], ["O", 0.9934, 0.3473, 0.8952], ["O", 0.9044, 0.079, 0.3852], ["Nb", 0.2344, 0.0627, 0.6731], ["O", 0.1408, 0.6257, 0.687], ["N", 0.9638, 0.6099, 0.0593], ["Nb", 0.8279, 0.1957, 0.4594], ["O", 0.1025, 0.7417, 0.2171], ["O", 0.7598, 0.2942, 0.0152], ["O", 0.7422, 0.1885, 0.2618], ["O", 0.2575, 0.2604, 0.4244], ["O", 0.3856, 0.4924, 0.9823], ["O", 0.8844, 0.3485, 0.4207], ["O", 0.4187, 0.6368, 0.8003], ["Nb", 0.5102, 0.5024, 0.3738], ["Zr", 0.1188, 0.7044, 0.0331], ["Nb", 0.3065, 0.8539, 0.4516], ["O", 0.5818, 0.8932, 0.8796], ["O", 0.0928, 0.1363, 0.6786], ["N", 0.9316, 0.6184, 0.7921], ["O", 0.197, 0.091, 0.2224], ["O", 0.9921, 0.9416, 0.1515], ["N", 0.4718, 0.8916, 0.435], ["N", 0.5372, 0.3451, 0.3709], ["O", 0.9505, 0.6057, 0.349], ["O", 0.0058, 0.7646, 0.531], ["O", 0.7857, 0.5268, 0.1888], ["Nb", 0.2416, 0.6025, 0.5637], ["Nb", 0.2239, 0.6096, 0.2634], ["Nb", 0.8133, 0.4974, 0.7251], ["Zr", 0.6228, 0.96, 0.4942], ["N", 0.1197, 0.4991, 0.2389], ["O", 0.1167, 0.8997, 0.3659], ["O", 0.1942, 0.6935, 0.4133], ["O", 0.3223, 0.8789, 0.2709], ["N", 0.3436, 0.4819, 0.6103], ["O", 0.6245, 0.9782, 0.6615], ["Nb", 0.6868, 0.6495, 0.53], ["Nb", 0.4416, 0.4071, 0.1045], ["N", 0.2609, 0.9772, 0.536], ["O", 0.2966, 0.0145, 0.8226], ["Nb", 0.3705, 0.6566, 0.9497], ["O", 0.7151, 0.7152, 0.0706], ["Zr", 0.6553, 0.3767, 0.8936], ["O", 0.8429, 0.5977, 0.5637], ["O", 0.202, 0.8797, 0.0663], ["O", 0.252, 0.7651, 0.9039], ["O", 0.4927, 0.7312, 0.0101], ["O", 0.0184, 0.8185, 0.9301]]}, "structure_after_r2scan": {"lattice_angstrom": [[11.528, -0.3, -0.112], [-0.3, 11.258, -0.141], [-0.112, -0.141, 12.048]], "sites_fractional": [["Nb", 0.6049, 0.1832, 0.3294], ["Nb", 0.6225, 0.8499, 0.0224], ["O", 0.7856, 0.8351, 0.9096], ["O", 0.7101, 0.8053, 0.5037], ["Zr", 0.9619, 0.2451, 0.7388], ["O", 0.5294, 0.9453, 0.1104], ["O", 0.0796, 0.0436, 0.9556], ["Zr", 0.6843, 0.8551, 0.7497], ["O", 0.7636, 0.9355, 0.0947], ["O", 0.8935, 0.1304, 0.8793], ["Nb", 0.4911, 0.9048, 0.2649], ["N", 0.5435, 0.5083, 0.1905], ["O", 0.7698, 0.3273, 0.7711], ["Zr", 0.5009, 0.5389, 0.6895], ["Zr", 0.9579, 0.4928, 0.4988], ["Nb", 0.9016, 0.2592, 0.0035], ["O", 0.8803, 0.8412, 0.3158], ["O", 0.3137, 0.2008, 0.6558], ["O", 0.6605, 0.9796, 0.3143], ["N", 0.7262, 0.5335, 0.8724], ["Nb", 0.3388, 0.2137, 0.2965], ["O", 0.5197, 0.5716, 0.5131], ["O", 0.5135, 0.3993, 0.7778], ["O", 0.5693, 0.7632, 0.2404], ["N", 0.9413, 0.4185, 0.6601], ["O", 0.6158, 0.7018, 0.6824], ["O", 0.6715, 0.4932, 0.6286], ["N", 0.3351, 0.312, 0.1743], ["Nb", 0.9646, 0.5072, 0.1842], ["O", 0.8896, 0.1212, 0.0941], ["Zr", 0.0749, 0.499, 0.8031], ["Zr", 0.2372, 0.3375, 0.5828], ["N", 0.6671, 0.1521, 0.4745], ["Nb", 0.1508, 0.9448, 0.2139], ["Zr", 0.8282, 0.0175, 0.2383], ["O", 0.2863, 0.6677, 0.1108], ["O", 0.1344, 0.3525, 0.7215], ["O", 0.874, 0.1772, 0.6036], ["N", 0.4621, 0.0953, 0.2858], ["Zr", 0.9117, 0.9766, 0.9833], ["Zr", 0.8418, 0.6647, 0.9444], ["O", 0.97, 0.3519, 0.1271], ["O", 0.3359, 0.7492, 0.5747], ["O", 0.1303, 0.4715, 0.5037], ["Nb", 0.0062, 0.7713, 0.3693], ["O", 0.5361, 0.307, 0.0096], ["N", 0.6711, 0.5879, 0.3717], ["O", 0.3643, 0.5506, 0.3347], ["O", 0.8515, 0.8589, 0.704], ["O", 0.1095, 0.8913, 0.757], ["Nb", 0.1766, 0.9311, 0.9027], ["O", 0.171, 0.573, 0.9271], ["Nb", 0.6693, 0.6192, 0.2078], ["Zr", 0.9874, 0.7688, 0.6915], ["O", 0.9853, 0.3564, 0.8879], ["O", 0.9068, 0.0742, 0.3886], ["Nb", 0.2276, 0.0633, 0.6838], ["O", 0.1305, 0.6302, 0.6815], ["N", 0.9649, 0.6015, 0.0587], ["Nb", 0.8331, 0.1948, 0.4583], ["O", 0.1044, 0.7512, 0.2179], ["O", 0.7603, 0.311, 0.0068], ["O", 0.7558, 0.1886, 0.2673], ["O", 0.2712, 0.2719, 0.4274], ["O", 0.3761, 0.4889, 0.9829], ["O", 0.8852, 0.353, 0.4218], ["O", 0.4067, 0.6342, 0.7984], ["Nb", 0.5119, 0.4923, 0.3643], ["Zr", 0.1215, 0.7063, 0.0401], ["Nb", 0.3046, 0.8609, 0.4563], ["O", 0.5868, 0.9059, 0.8855], ["O", 0.0828, 0.126, 0.6853], ["N", 0.9316, 0.6216, 0.7964], ["O", 0.2197, 0.0952, 0.2452], ["O", 0.9985, 0.9632, 0.1675], ["N", 0.4706, 0.8988, 0.4361], ["N", 0.5156, 0.3249, 0.3587], ["O", 0.9615, 0.6001, 0.3509], ["O", 0.0103, 0.7683, 0.5246], ["O", 0.7971, 0.5224, 0.1992], ["Nb", 0.2363, 0.6118, 0.5654], ["Nb", 0.2403, 0.629, 0.2585], ["Nb", 0.8088, 0.4962, 0.7243], ["Zr", 0.6283, 0.9601, 0.4949], ["N", 0.132, 0.5136, 0.2292], ["O", 0.1277, 0.9046, 0.3706], ["O", 0.2026, 0.6945, 0.4144], ["O", 0.3248, 0.8611, 0.2754], ["N", 0.3335, 0.4905, 0.6091], ["O", 0.6273, 0.9779, 0.657], ["Nb", 0.6853, 0.6435, 0.5248], ["Nb", 0.4438, 0.3989, 0.091], ["N", 0.2577, 0.9775, 0.5515], ["O", 0.2893, 0.0249, 0.8311], ["Nb", 0.3596, 0.6518, 0.9414], ["O", 0.7122, 0.7013, 0.0701], ["Zr", 0.646, 0.368, 0.8796], ["O", 0.8459, 0.6101, 0.5778], ["O", 0.2006, 0.895, 0.072], ["O", 0.252, 0.7767, 0.9137], ["O", 0.4944, 0.7239, 0.0025], ["O", 0.01, 0.8184, 0.9571]]}, "run_times": ["r²SCAN and HSE06 on the channel's crystal in our DFT code (8 atoms): 8 s on 16 vCPUs (Intel Xeon).", "melt, quench and vibrations of the glass with PET-MAD, 6 runs (102 atoms): 4,141 to 4,294 s each on 4 vCPUs (AMD EPYC).", "r²SCAN relaxation of the glass in our DFT code, 6 runs (102 atoms): 240 to 1,020 s each on 16 vCPUs (Intel Xeon).", "levels of the glass in our DFT code, once with HSE06 and twice with dielectric-dependent PBE0, 6 runs (102 atoms): 253 to 1,214 s each on 16 vCPUs (AMD EPYC, Intel Xeon).", "melt and quench of the insulator on the channel with PET-MAD, 10 runs (272 atoms): 1,066 to 2,393 s each on 16 vCPUs (AMD EPYC, Intel Xeon).", "r²SCAN relaxation of the stack in our DFT code, 10 runs (368 atoms): 177 to 637 s each on 16 vCPUs (AMD EPYC, Intel Xeon)."]}